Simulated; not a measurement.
{"film": "CoSi", "face": "CoSi(100)", "precursor": "Co(acac)2", "co_reactants": ["SiH3CH3"], "abbreviations": {"Hacac": "acetylacetone (enol), C5H8O2", "acac": "acetylacetonate, C5H7O2"}, "about": "A calculated cycle of thermal atomic layer deposition (ALD), in growth on one face of the film itself, so it says nothing of nucleation on another material. Its values are calculated, and use a measurement only where they say so. The precursor and the process may never have been tried, and volatility wasn't calculated. * marks an adsorbed species, (g) a gas and (s) a solid. Formulas show which atoms are joined, and no multiple bonds.", "caveat": "In rev-vdW-DF2's tests of this slab with Cl, CO and an adatom, a finer k-mesh than the energies' moved an energy of adsorption by up to 0.008 eV (0.5%), a wider cell (where the site was the same) by 0.005 eV (0.3%), and more held layers by 0.01 eV (0.7%), where the percentages are of those energies' mean size. The clean slab has no moment in rev-vdW-DF2, but r²SCAN+rVV10 has a magnetic state that is 20 meV an atom lower, which isn't used.", "series": ["Thermal ALD on CoSi(100) with SiH3CH3, in which the metal's precursor changes", "Thermal ALD on CoSi(100) from Co(acac)2, in which the co-reactant changes", "Thermal ALD from Co(acac)2 and SiH3CH3, in which the film or its face changes"], "conditions": "Co(acac)2 at 10 Pa for 2 s, then SiH3CH3 at 100 Pa for 10 s, each followed by 5 s in vacuum.", "method": {"slab": "The slab was cut from the crystal at rev-vdW-DF2's lattice (a = 4.419 Å), and is 7.5 Å thick, with its lowest 50% of atoms held and Co and Si outermost. In rev-vdW-DF2 it had the lowest surface energy, by only 1 to 3%, of 29 endings of 6 low-index faces that aren't polar, each in its smallest cell, at chemical potentials midway between those of the film's equilibria with its two neighbouring solids.", "dft": "Plane-wave PAW DFT in our DFT code. Each adsorbed fragment and each step was calculated alone on a slab about 11 to 14 Å wide. Learned potentials proposed poses and paths, and rev-vdW-DF2 gave the structures and the adsorbates' harmonic vibrations. r²SCAN+rVV10, optB88-vdW and RPBE are single points on those. optB88-vdW is close kin to rev-vdW-DF2, so their agreement shows little. RPBE has no dispersion, and can leave a molecule unbound on those structures, which acts as a false barrier to its landing, so its kinetics means little for bulky precursors. r²SCAN+rVV10 would make this slab a magnet, so for states with a moment it ran without spin, and rev-vdW-DF2's change with spin was added. ", "network": "The steps were listed by rule: the loss of each ligand, the scissions of small fragments, chosen transfers of H and of ligands, and the ways to volatile products. A step outside that list may be faster. A metal complex or silane that any of our cycles doses is taken only in the pose in which it lands, even where a step makes it on the face. Some have a form that is lower by 0.2 to about 2 eV, so such a step can be far too slow. A larger ligand breaks down only by the one or two routes that a rough search with the learned potential PET-MAD found easiest, and takes H in one order. That choice matters: for one Ru precursor, adding other cycles' carbon fragments cut the growth 7 to 600 times, and the precursor's own deposition thousands of times.", "rates": "Harmonic transition-state theory, on the adsorbates' own modes less a saddle's lowest, with those under 50 cm⁻¹ raised to that, and ideal gases with their full entropy. There's no tunnelling, and equivalent paths count once. Diffusion and a molecule's landing in its adsorbed state are assumed to have no barrier. An atom joins or leaves a solid, with no barrier, as a bare adatom. On a flat face a lone one usually lies well above the solid, so the last ligand may leave more easily at a real step or island. A metal atom can also do so with one of the face's O, as at a kink, and in a further run with one halogen. Either can give etching, which may or may not be real. Where DFT's layers of a compound film's own elements, or of Al or Zn, gather into islands, atoms also pass straight between those and the solids, which can speed etching as well as growth, though a step's values are a lone adatom's. Other atoms first have to leave theirs.", "simulation": "Our own mean-field rate equations, with 15 sites a nm² and nothing fitted to measurements, ran from the clean face for up to 100 cycles. Residues can go on building up for thousands, so even a growth that isn't marked as still changing may later fall, or stop. By-products never return, one with a metal, Si or B but no C or H leaves no faster than its vapour pressure in that functional allows (where it isn't also a reactant, and the calculated solids and 100 Pa of O2 can make it up; RPBE's is often many powers of ten above the others', and can give false etching), and the face keeps its structure. In a cycle, residues stay on top and block the face, and a solid that their chemical potentials favour is only noted. The precursor was also run by itself, on the steps that all its cycles on this face share, and once more with its metal's carbides, nitrides, oxides and phosphides free to grow and one atomic layer of the film within reach. Any carbon of its own can also become graphite, with no barrier, in a third such run, and in no other. In those three its own O, and its N except on a nitride, are crowded as its other fragments are. No other solid has a surface of its own, so the model can miss the growth of an oxide that ends a real window. The cycles ended sooner only where they repeated exactly, or were very slow to integrate. Any others are marked as still changing if their deposit varied by over 5% plus 0.005 atoms a nm² in the last 30, unless they swing. A swing's mean can depend on the time steps. The metal and each calculated compound of the film's two elements can grow, with no barrier to nucleation or to mixing, though a bare metal atom reaches a compound only through its pure solid, and one atomic layer of the earlier film can react in each cycle, or in the whole of a reactant's run by itself. Many windows rest on that depth. Si or B that nothing takes up stays adsorbed, so its dose limits itself by assumption. Bare foreign adatoms that are under 1e-20 a site name no solid, unless the face also holds islands of them, or bare carbon chains.", "crowding": "A fragment's binding weakens as in DFT's layers of it, or of one with the same two or more atoms other than H, and steeply beyond the densest, which a small cell can make too sharp for a large ligand. Any other, and NH3, is raised by the layer's spreading pressure times its van der Waals footprint, and if it's volatile by at most its binding. Any attraction in DFT's layers is left out, unless single atoms gather into islands. A gas with a calculated vapour pressure counts as volatile above 1e-4 Pa, a sharp switch that can itself start or stop the growth. Only this cycle's own layers lend their curves, so another cycle on this face may crowd the same fragment differently. A molecule that may lie on top of the layer takes almost no room, so one that evaporates slowly can pile up past a layer. A metal complex's saddle is raised as its reactants are, and any other by the mean of its two sides. There are no hydrogen bonds between unlike species, so NH3 and H2O are hindered too much. In 5678 of our rev-vdW-DF2 calculations of a fragment or a saddle in a layer of another, made after this rule was chosen, the mean rise was 0.52 eV, and 0.80 eV by this rule, whose mean error was 0.50 eV (77% of the rises' mean size). 40% of those layers were of O, CO, Cl or F, and 75% on pure metals. A full layer can jam, since a step's products need their whole size in it, which can give a false lack of growth. Growth can be very sensitive to those sizes: making one residue 7% smaller cut one cycle's a hundredfold, and giving fragments that differ only in H their own sizes, in place of one, moved some onsets by over 200 K, in several functionals alike. The model also assumes that H crowds only H, that bare metal atoms crowd only each other, that a co-reactant's own O, N, halogen, Si, B, Al or Zn species crowd only each other (but for O beside a halide or oxide precursor), and that all the rest crowd each other. In DFT's layers those groups do crowd each other. The assumption stands in for a real layer's defects and for reactions on top of it, so the groups' amounts can add up to more than a real face holds. One further run has a single group. Where a layer was calculated in two cells, and its lone fragment binds more strongly in the wider one than in the narrower, that gain is left out, as is any smaller repulsion."}, "checks_against_measurements": ["This model missed our pass mark against published processes (70% of each outcome right, and temperatures within 50 K, better than guessing their median and 75% in order). So did an earlier version, whose cases guided its changes. It ran at its own doses, on flat faces, and is fitted to no case, but wasn't built blind to any. Growth counted, self-limited or not, at any temperature that the paper tried, unless one foreign solid stayed favoured. The figures are rev-vdW-DF2's. Its new cases are too few for a pass. Of 6 processes that grew the metal, it grew it in 3, but all of those are just old cases with one more dose. In 6 that grew an oxide or a nitride, it grew no metal, but nothing else either. For 7 precursors, its temperatures of decomposition were a mean 219 K from the published ones (42% of the absolute temperature; +162 K with its sign), or 120 K (23%; +40 K) if their carbon can become graphite, against 85 K for guessing their median. Many of the published ones are only upper bounds, and one is disputed. On the old cases, which are no test of the changes, it grew the metal in 19 of the 24 that did (RPBE in 4, and rev-vdW-DF2 in 2 if every adsorbate crowds every other), and wrongly in 3 of the 11 that didn't. It was off by 78 K (16%; +58 K) in 18 lowest reported temperatures of growth, against 47 K for guessing, and by 267 K (50%; +255 K) in 8 of decomposition, or 126 K (24%; +37 K) with graphite, against 86 K. Temperatures outside 50 to 650 °C count as those ends, and without graphite 9 of the 15 precursors didn't decompose below 650 °C. Most of the processes that grew the metal burn the ligands of Ru, Rh or Ir, and none confirms the model's growth from a chloride, or of a silicide or an aluminide.", "Against the tabulated enthalpies of 26 whole reactions of 12 precursors (halides, carbonyls and RuO₄), for each molecule of precursor, the mean absolute error was 1.57 eV (47% of the mean size) in rev-vdW-DF2, 1.59 (47%) in r²SCAN+rVV10, 1.94 (57%) in optB88-vdW and 1.76 (52%) in RPBE. Every one was too far uphill in every method, so the methods' spread doesn't show this error. VASP repeated three of them in all but RPBE, and was a further 0.05 to 0.36 eV uphill (2% to 13% of the error). In rev-vdW-DF2, 93 differences between them of over 0.3 eV (5.1 on average) were 15% off, and 95% had the right sign. So rev-vdW-DF2 missed our pass mark (0.5 eV and 15%). For 3 that burn two precursors' ligands, the mean absolute error was 5.53 eV (8.9% of the mean size) in rev-vdW-DF2, 4.46 (7.1%) in r²SCAN+rVV10, 5.67 (9.1%) in optB88-vdW and 4.88 (7.8%) in RPBE. So rev-vdW-DF2 missed our pass mark (the same).", "Against 15 barriers of small molecules on Ru, Rh, Ir and NiAl, derived from measurements (three are those of functionals that match molecular beams, one of them RPBE), the mean absolute error was 0.41 eV (46% of the mean size) in rev-vdW-DF2, 0.50 (55%) in r²SCAN+rVV10, 0.35 (39%) in optB88-vdW and 0.16 (18%) in RPBE. On average rev-vdW-DF2 put the 7 from the gas 0.56 eV (77%) too low, the 5 splittings on the surface 0.29 eV (31%) too low and the 3 recombinations 0.28 eV (22%) too high. In rev-vdW-DF2, 29 differences between them of over 0.2 eV (0.87 on average) were 58% off, and 86% had the right sign. So rev-vdW-DF2 missed our pass mark (0.2 eV and 25%, with differences under 50% off and 85% right in sign). RPBE met it. Trends between faces are barely tested. No measured case had a halogen, a precursor or a large ligand, or was on Mo or a silicide.", "Against 9 binding energies of H, O and small molecules on Ru, Rh and Ir, derived from measurements, the mean absolute error was 0.33 eV (29% of the mean size) in rev-vdW-DF2, 0.49 (43%) in r²SCAN+rVV10, 0.33 (29%) in optB88-vdW and 0.29 (25%) in RPBE. In rev-vdW-DF2, all of them were too strong. RPBE's error is mostly that of NH₃ and two alkanes, which it binds too weakly or not at all. In rev-vdW-DF2, 7 differences between them of over 0.2 eV (0.61 on average) were 25% off, and 100% had the right sign. So rev-vdW-DF2 missed our pass mark (0.2 eV and 25%, with differences under 50% off and 85% right in sign). Trends between faces are barely tested. No measured case had a halogen, a precursor or a large ligand, or was on Mo or a compound."], "this_network": {"fragments": 68, "steps": {"with a saddle": 100}, "layers": 15}, "how_steps_are_given": "Each functional's list is the reaction energy and the barrier (electronic, in eV), and log10 of the rate constant per second at 200, 300 and 400 °C. All are for the bare face, and count from reactants that lie apart, so crowding changes them. A rate is the constant times each reactant's coverage, and a landing's is for one site at its dose's pressure. The bonds and the prefactor are rev-vdW-DF2's, and the prefactor goes with the electronic barrier at 300 °C. The lists of fastest steps rank only scissions, chosen transfers and desorption, and not additions or most other reverse steps, which may be faster.", "cycle": {"simulation": "rev-vdW-DF2's at 400 °C", "outcome": "self-limited growth, off the film's composition, with solid C favoured", "its last cycle's balance for each Co atom, to two figures, without traces but with side reactions, which an endless supply of gas can make huge": "Co(acac)2(g) + 2 SiH3CH3(g) → CoSi2(s) + 3.9 C2H2(g) + 4 CO(g) + 9 H2(g)", "route": "One closed route along that cycle's net flows, for one unit of CoSi2. Others run beside it, so its net reaction needn't be the balance.", "net": {"reaction": "Co(acac)2(g) + 2 SiH3CH3(g) → CoSi2(s) + 4 C2H2(g) + 4 CO(g) + 9 H2(g)", "electronic energy, and free energy at 200, 300 and 400 °C with each gas at 1 bar, in eV": {"rev-vdW-DF2": [15.36, 4.29, 2.38, 0.45], "r²SCAN+rVV10": [17.4, 6.33, 4.43, 2.5], "optB88-vdW": [15.33, 4.26, 2.36, 0.43], "RPBE": [14.06, 2.99, 1.09, -0.84]}, "agreement": "The functionals agree on the sign at 300 °C, where they differ by up to 3.34 eV, or 130% of its mean size.", "by_other_methods": {"about": "Enthalpy at 298 K, partly from measurement. The gases and the solid's free atoms are in each method, in Gaussians, with rev-vdW-DF2's vibrations. The atoms condense by their elements' measured enthalpies of sublimation (CRC Handbook, 2000), and a compound forms from its elements in rev-vdW-DF2. It has no spin–orbit coupling, whose lowering of a heavy atom would put deposition further downhill. No rate or simulation uses it. Against the tabulated enthalpies of 12 reductions of gaseous halides and oxides by H₂, the mean absolute error was 0.46 eV (20% of the mean size) in ωB97M-V, 0.55 (23%) in ωB97M(2) and 0.35 (15%) in CCSD(T). So ωB97M-V missed our pass mark (0.5 eV and 15%). On the 26 reactions by which the slabs' methods were checked, the mean absolute error was 0.72 eV (21% of the mean size) in ωB97M-V, 0.85 (25%) in ωB97M(2) and 0.32 (9.4%) in CCSD(T). On the 3 that burn ligands, the mean absolute error was 1.68 eV (2.7% of the mean size) in ωB97M-V, 1.68 (2.7%) in ωB97M(2) and 0.32 (2.1%) in CCSD(T) (on the 1 that gave a value). No scored case had Rh or Ir. The double hybrid ωB97M(2) can break down on Ni and Co complexes: it gives 4.0 eV for Ni(CO)4 → Ni + 4 CO, over twice CCSD(T)'s 1.9. No scored case had Co.", "enthalpy_at_25_°C_eV": {"ωB97M-V": 12.88, "ωB97M(2)": 12.67}}}, "doses": [{"dose": "Co(acac)2", "sum": "Co(acac)2(g) + 2 Si* → CoSi2(s) + 4 C2H2(g) + 2 CO(g) + 3 H2(g) + 2 O*", "steps": [{"step": "Co(acac)2(g) → Co(acac)2*", "rev-vdW-DF2": [-2.9, 0.0, 3.7, 3.7, 3.6], "r²SCAN+rVV10": [-2.81, 0.0, 3.7, 3.7, 3.6], "optB88-vdW": [-3.03, 0.0, 3.7, 3.7, 3.6], "RPBE": [-0.23, 0.0, -1.0, -1.3, -1.4]}, {"step": "Co(acac)2* → Co(acac)* + acac*", "note": "Its top is the highest of several saddles.", "rev-vdW-DF2": [-0.65, 6.2, 7.6, 8.6], "r²SCAN+rVV10": [-0.54, 4.1, 5.8, 7.1], "optB88-vdW": [-0.44, 0.79, 6.0, 7.4, 8.4], "RPBE": [-0.45, 0.57, 8.4, 9.4, 10.1], "bonds_at_the_saddle": "Co–O 1.94 Å", "log10_prefactor": 14.4}, {"step": "Co(acac)* → Co(CH3C(O)CHC(CH2)O)* + H*", "rev-vdW-DF2": [0.19, 0.84, 4.6, 6.0, 7.0], "r²SCAN+rVV10": [0.05, 5.4, 6.7, 7.5], "optB88-vdW": [0.21, 0.94, 3.5, 5.1, 6.2], "RPBE": [0.17, 0.91, 3.9, 5.4, 6.5], "bonds_at_the_saddle": "C–H 1.56 Å", "log10_prefactor": 13.4}, {"step": "Co(CH3C(O)CHC(CH2)O)* → Co* + CH3C(O)CHC(CH2)O*", "note": "Its top is the highest of several saddles.", "rev-vdW-DF2": [0.41, 1.26, 0.2, 2.5, 4.1], "r²SCAN+rVV10": [0.66, -1.8, 0.9, 2.8], "optB88-vdW": [0.38, 1.21, 0.7, 2.9, 4.5], "RPBE": [0.42, 1.16, 1.2, 3.4, 4.9], "bonds_at_the_saddle": "Co–O 2.04 Å", "log10_prefactor": 13.6}, {"step": "acac* → CH3C(O)CHC(CH2)O* + H*", "rev-vdW-DF2": [0.12, 0.68, 6.4, 7.5, 8.3], "r²SCAN+rVV10": [0.13, 0.69, 6.2, 7.4, 8.2], "optB88-vdW": [0.09, 0.71, 6.0, 7.2, 8.0], "RPBE": [0.13, 0.69, 6.3, 7.4, 8.2], "bonds_at_the_saddle": "C–H 1.59 Å", "log10_prefactor": 13.5}, {"step": "CH3C(O)CHC(CH2)O* → CH3CCHC(CH2)O* + O*", "times": "2", "rev-vdW-DF2": [0.04, 1.34, -0.7, 1.7, 3.4], "r²SCAN+rVV10": [0.09, 1.43, -1.6, 0.9, 2.7], "optB88-vdW": [0.05, 1.38, -1.1, 1.3, 3.1], "RPBE": [0.27, 1.45, -1.9, 0.7, 2.5], "bonds_at_the_saddle": "C–O 1.98 Å", "log10_prefactor": 13.5}, {"step": "CH3CCHC(CH2)O* → CH3CCHCCH2* + O*", "times": "2", "rev-vdW-DF2": [-0.41, 0.87, 3.6, 5.2, 6.3], "r²SCAN+rVV10": [-0.64, 0.83, 4.1, 5.6, 6.6], "optB88-vdW": [-0.36, 0.91, 3.2, 4.9, 6.0], "RPBE": [-0.29, 1.15, 0.6, 2.7, 4.2], "bonds_at_the_saddle": "C–O 1.98 Å", "log10_prefactor": 12.9}, {"step": "CH3CCHCCH2* → CH3CCHCCH* + H*", "times": "2", "rev-vdW-DF2": [-0.08, 0.29, 10.8, 11.2, 11.5], "r²SCAN+rVV10": [-0.09, 0.31, 10.7, 11.1, 11.4], "optB88-vdW": [-0.06, 0.34, 10.4, 10.9, 11.2], "RPBE": [-0.07, 0.31, 10.7, 11.1, 11.4], "bonds_at_the_saddle": "C–H 1.61 Å", "log10_prefactor": 13.8}, {"step": "CH3CCHCCH* → CH2CCHCCH* + H*", "times": "2", "rev-vdW-DF2": [0.55, 0.9, 4.4, 5.9, 6.9], "r²SCAN+rVV10": [0.58, 0.93, 4.1, 5.6, 6.7], "optB88-vdW": [0.54, 0.93, 4.1, 5.7, 6.8], "RPBE": [0.65, 1.03, 3.1, 4.8, 6.0], "bonds_at_the_saddle": "C–H 1.84 Å", "log10_prefactor": 13.8}, {"step": "CH2CCHCCH* → CH2CCHC* + CH*", "times": "2", "rev-vdW-DF2": [0.71, 1.63, -3.7, -0.7, 1.4], "r²SCAN+rVV10": [0.66, 1.76, -5.0, -1.9, 0.4], "optB88-vdW": [0.7, 1.63, -3.7, -0.7, 1.4], "RPBE": [0.8, 1.75, -5.0, -1.8, 0.4], "bonds_at_the_saddle": "C–C 2.13 Å", "log10_prefactor": 13.6}, {"step": "CH2CCHC* → CH2CCC* + H*", "times": "2", "rev-vdW-DF2": [0.64, 1.16, 2.1, 4.0, 5.4], "r²SCAN+rVV10": [0.57, 1.14, 2.4, 4.3, 5.6], "optB88-vdW": [0.7, 1.24, 1.3, 3.4, 4.9], "RPBE": [0.78, 1.36, 0.0, 2.3, 4.0], "bonds_at_the_saddle": "C–H 1.81 Å", "log10_prefactor": 14.3}, {"step": "CH2CCC* → CH2C* + C2*", "times": "2", "rev-vdW-DF2": [0.65, 1.21, 0.8, 3.0, 4.5], "r²SCAN+rVV10": [0.55, 1.18, 1.1, 3.2, 4.7], "optB88-vdW": [0.63, 1.23, 0.6, 2.8, 4.4], "RPBE": [0.63, 1.29, 0.0, 2.3, 3.9], "bonds_at_the_saddle": "C–C 2.05 Å", "log10_prefactor": 13.6}, {"step": "CH2C* → CHC* + H*", "times": "2", "rev-vdW-DF2": [0.65, 0.84, 5.5, 6.8, 7.7], "r²SCAN+rVV10": [0.64, 0.85, 5.3, 6.6, 7.6], "optB88-vdW": [0.62, 0.92, 4.5, 6.0, 7.1], "RPBE": [0.52, 1.0, 3.7, 5.4, 6.5], "bonds_at_the_saddle": "C–H 1.78 Å", "log10_prefactor": 14.1}, {"step": "CH* + O* → HCO*", "times": "2", "rev-vdW-DF2": [0.41, 1.23, 0.2, 2.5, 4.1], "r²SCAN+rVV10": [0.56, 1.32, -0.8, 1.6, 3.3], "optB88-vdW": [0.47, 1.32, -0.8, 1.6, 3.3], "RPBE": [0.11, 1.05, 2.1, 4.0, 5.4], "bonds_at_the_saddle": "C–O 1.89 Å", "log10_prefactor": 13.3}, {"step": "HCO* → CO* + H*", "times": "2", "rev-vdW-DF2": [-0.78, 0.49, 8.7, 9.6, 10.2], "r²SCAN+rVV10": [-0.82, 0.61, 7.5, 8.6, 9.4], "optB88-vdW": [0.47, 9.0, 9.8, 10.4], "RPBE": [-0.9, 0.36, 10.1, 10.7, 11.2], "bonds_at_the_saddle": "C–H 1.13 Å", "log10_prefactor": 13.9}, {"step": "C2* + H* → CHC*", "times": "2", "rev-vdW-DF2": [-0.45, 0.38, 9.4, 10.1, 10.6], "r²SCAN+rVV10": [-0.34, 0.38, 9.4, 10.1, 10.6], "optB88-vdW": [-0.58, 0.42, 9.0, 9.8, 10.3], "RPBE": [-0.64, 0.43, 8.8, 9.6, 10.2], "bonds_at_the_saddle": "C–H 1.66 Å", "log10_prefactor": 13.4}, {"step": "CHC* + H* → C2H2*", "times": "4", "rev-vdW-DF2": [-0.6, 0.18, 10.6, 10.9, 11.1], "r²SCAN+rVV10": [-0.57, 0.17, 10.8, 11.1, 11.3], "optB88-vdW": [-0.53, 0.3, 9.3, 9.9, 10.3], "RPBE": [-0.45, 0.52, 7.1, 8.0, 8.7], "bonds_at_the_saddle": "C–H 1.78 Å", "log10_prefactor": 12.5}, {"step": "C2H2* → C2H2(g)", "times": "4", "rev-vdW-DF2": [2.07, 2.07, -4.1, -0.4, 2.2], "r²SCAN+rVV10": [2.26, 2.26, -6.2, -2.1, 0.7], "optB88-vdW": [1.93, 1.93, -2.7, 0.8, 3.2], "RPBE": [1.34, 1.34, 3.7, 6.0, 7.7], "log10_prefactor": 17.8}, {"step": "CO* → CO(g)", "times": "2", "rev-vdW-DF2": [2.08, 2.08, -5.6, -1.9, 0.6], "r²SCAN+rVV10": [2.26, 2.26, -7.5, -3.5, -0.7], "optB88-vdW": [2.04, 2.04, -5.2, -1.6, 0.9], "RPBE": [1.72, 1.72, -1.7, 1.3, 3.4], "log10_prefactor": 16.4}, {"step": "2 H* → H2*", "times": "3", "rev-vdW-DF2": [-0.21, 0.22, 11.6, 12.0, 12.3], "r²SCAN+rVV10": [-0.26, 0.16, 12.2, 12.5, 12.7], "optB88-vdW": [-0.2, 0.26, 11.1, 11.6, 11.9], "RPBE": [-0.21, 0.26, 11.1, 11.6, 11.9], "bonds_at_the_saddle": "H–H 1.97 Å", "log10_prefactor": 13.9}, {"step": "H2* → H2(g)", "times": "3", "rev-vdW-DF2": [0.66, 0.66, 8.5, 9.6, 10.3], "r²SCAN+rVV10": [0.83, 0.83, 6.6, 8.0, 9.0], "optB88-vdW": [0.59, 0.59, 9.2, 10.2, 10.8], "RPBE": [0.44, 0.44, 10.8, 11.5, 11.9], "log10_prefactor": 15.3}, {"step": "Co* → Co(s)", "note": "r²SCAN+rVV10's energy is left out, since the adatom's borrowed change with spin wouldn't cancel against the solid's own. That functional's simulation still uses it.", "reaction_energy_eV": {"rev-vdW-DF2": -1.12, "optB88-vdW": -1.08, "RPBE": -0.96}}, {"step": "1/2 Co(s) + Si* → 1/2 CoSi2(s)", "times": "2", "reaction_energy_eV": {"rev-vdW-DF2": -0.59, "r²SCAN+rVV10": -0.55, "optB88-vdW": -0.58, "RPBE": -0.57}}]}, {"dose": "SiH3CH3", "sum": "2 SiH3CH3(g) + 2 O* → 2 CO(g) + 6 H2(g) + 2 Si*", "steps": [{"step": "SiH3CH3(g) → SiH3CH3*", "times": "2", "rev-vdW-DF2": [-1.22, 0.0, 5.1, 5.0, 5.0], "r²SCAN+rVV10": [-1.47, 0.0, 5.1, 5.0, 5.0], "optB88-vdW": [-1.11, 0.0, 5.1, 5.0, 5.0], "RPBE": [-0.52, 0.0, 5.1, 5.0, 5.0]}, {"step": "SiH3CH3* → SiH2CH3* + H*, with no saddle by assumption", "times": "2", "note": "Many starts of SiH3CH3* fell apart as they relaxed on the learned potential PET-MAD, so the simulation lets it split and rejoin with no saddle, beside any path that has one. DFT didn't test that.", "reaction_energy_eV": {"rev-vdW-DF2": -0.27, "r²SCAN+rVV10": -0.32, "optB88-vdW": -0.18, "RPBE": -0.16}}, {"step": "SiH2CH3* → SiHCH3* + H*", "times": "2", "rev-vdW-DF2": [-0.05, 0.13, 12.2, 12.4, 12.5], "r²SCAN+rVV10": [-0.12, 0.08, 12.7, 12.8, 12.8], "optB88-vdW": [0.0, 0.18, 11.7, 11.9, 12.1], "RPBE": [-0.06, 0.09, 12.6, 12.7, 12.8], "bonds_at_the_saddle": "Si–H 2.21 Å", "log10_prefactor": 13.5}, {"step": "SiHCH3* → SiCH3* + H*", "times": "2", "rev-vdW-DF2": [0.29, 0.29, 10.3, 10.9, 11.4], "r²SCAN+rVV10": [0.37, 0.37, 9.5, 10.2, 10.8], "optB88-vdW": [0.29, 0.29, 10.4, 11.0, 11.4], "RPBE": [0.28, 0.28, 10.5, 11.1, 11.5], "bonds_at_the_saddle": "Si–H 2.55 Å", "log10_prefactor": 13.5}, {"step": "SiCH3* → CH3* + Si*", "times": "2", "rev-vdW-DF2": [0.19, 0.9, 3.4, 5.0, 6.1], "r²SCAN+rVV10": [0.23, 1.08, 1.5, 3.4, 4.8], "optB88-vdW": [0.2, 0.88, 3.6, 5.2, 6.3], "RPBE": [0.33, 1.01, 2.2, 4.1, 5.3], "bonds_at_the_saddle": "C–Si 2.40 Å", "log10_prefactor": 13.0}, {"step": "CH3* → CH2* + H*", "times": "2", "rev-vdW-DF2": [0.46, 0.5, 8.5, 9.3, 9.9], "r²SCAN+rVV10": [0.53, 0.57, 7.9, 8.8, 9.4], "optB88-vdW": [0.46, 0.53, 8.2, 9.1, 9.7], "RPBE": [0.51, 0.57, 7.9, 8.8, 9.4], "bonds_at_the_saddle": "C–H 1.79 Å", "log10_prefactor": 13.8}, {"step": "CH2* → CH* + H*", "times": "2", "rev-vdW-DF2": [0.2, 0.61, 7.7, 8.6, 9.3], "r²SCAN+rVV10": [0.07, 0.6, 7.8, 8.7, 9.4], "optB88-vdW": [0.24, 0.69, 6.8, 7.9, 8.7], "RPBE": [0.38, 0.79, 5.8, 7.1, 8.0], "bonds_at_the_saddle": "C–H 1.73 Å", "log10_prefactor": 14.0}, {"step": "CH* + O* → HCO*", "times": "2", "values": "as above"}, {"step": "HCO* → CO* + H*", "times": "2", "values": "as above"}, {"step": "CO* → CO(g)", "times": "2", "values": "as above"}, {"step": "2 H* → H2*", "times": "6", "values": "as above"}, {"step": "H2* → H2(g)", "times": "6", "values": "as above"}]}]}, "competing_reactions": {"fastest_steps_of_each_reactant_and_ligand": {"Co(acac)2*": [{"step": "Co(acac)2* → Co(acac)* + acac*", "values": "as above"}, {"step": "Co(acac)2* → Co(CH3C(O)CHC(CH2)O)(acac)* + H*", "rev-vdW-DF2": [0.15, 0.61, 6.0, 6.9, 7.6], "r²SCAN+rVV10": [0.07, 0.55, 6.7, 7.5, 8.1], "optB88-vdW": [0.21, 0.72, 4.9, 6.0, 6.8], "RPBE": [0.38, 0.86, 3.3, 4.7, 5.7], "bonds_at_the_saddle": "C–H 1.59 Å", "log10_prefactor": 12.3}, {"step": "Co(acac)2* + H* → Co(acac)* + Hacac*", "note": "Its top is the highest of several saddles.", "rev-vdW-DF2": [-0.37, 1.42, 0.0, 2.5, 4.3], "r²SCAN+rVV10": [-0.14, 1.66, -2.5, 0.4, 2.5], "optB88-vdW": [-0.13, 1.52, -1.0, 1.7, 3.6], "RPBE": [-0.26, 1.23, 2.0, 4.2, 5.7], "bonds_at_the_saddle": "Co–O 3.34 Å, O–H 1.36 Å", "log10_prefactor": 15.0}, {"step": "Co(acac)2* → Co(acac)2(g)", "rev-vdW-DF2": [2.9, 2.9, -10.8, -5.5, -1.8], "r²SCAN+rVV10": [2.81, 2.81, -9.8, -4.7, -1.1], "optB88-vdW": [3.03, 3.03, -12.1, -6.6, -2.8], "RPBE": [0.23, 0.23, 13.0, 13.1, 13.1], "log10_prefactor": 20.0}], "SiH3CH3*": [{"step": "SiH3CH3* → SiH2CH3* + H*, with no saddle by assumption", "values": "as above"}, {"step": "SiH3CH3* → SiH2CH3* + H*", "rev-vdW-DF2": [-0.27, 0.2, 11.6, 11.9, 12.1], "r²SCAN+rVV10": [-0.32, 0.23, 11.3, 11.7, 12.0], "optB88-vdW": [-0.18, 0.23, 11.3, 11.6, 11.9], "RPBE": [-0.16, 0.22, 11.3, 11.7, 12.0], "bonds_at_the_saddle": "Si–H 2.55 Å", "log10_prefactor": 13.7}, {"step": "SiH3CH3* → SiH3CH3(g)", "rev-vdW-DF2": [1.22, 1.22, 3.9, 6.0, 7.5], "r²SCAN+rVV10": [1.47, 1.47, 1.2, 3.8, 5.6], "optB88-vdW": [1.11, 1.11, 5.0, 7.0, 8.3], "RPBE": [0.52, 0.52, 11.3, 12.2, 12.7], "log10_prefactor": 16.7}], "acac*": [{"step": "acac* → CH3C(O)CHC(CH2)O* + H*", "values": "as above"}, {"step": "acac* → CH3CCHC(CH3)O* + O*", "rev-vdW-DF2": [-0.05, 0.83, 3.6, 5.1, 6.2], "r²SCAN+rVV10": [-0.11, 0.86, 3.3, 4.8, 5.9], "optB88-vdW": [-0.04, 0.85, 3.4, 4.9, 6.0], "RPBE": [0.26, 1.07, 1.1, 3.0, 4.4], "bonds_at_the_saddle": "C–O 2.10 Å", "log10_prefactor": 12.4}]}, "the_precursor_alone": {"about": "One dose and purge of the precursor on the clean face at 400 °C, in rev-vdW-DF2's simulation.", "gases_given_off_less_taken_up_per_nm2": {"H2(g)": 8.0, "CO(g)": 2.0, "Co(acac)2(g)": -1.4, "CH2CCHCCH(g)": 0.59, "C2H2(g)": 0.41, "CO2(g)": 0.2, "H2O(g)": 0.041}, "left_on_each_nm2": {"C2*": 3.9, "O*": 3.1}, "doubt": "For its gases to leave at 400 °C, the model's crowding has to weaken their binding: CH2CCHCCH's by at least 1.1 eV. On a real face they may stay, or react in another way.", "one_of_its_routes": "CoSi(s) + Co(acac)2(g) → Co2Si(s) + 2 CH2CCHCCH(g) + 3 H2(g) + 4 O*", "steps": [{"step": "Co(acac)2(g) → Co(acac)2*", "values": "as above"}, {"step": "Co(acac)2* → Co(acac)* + acac*", "values": "as above"}, {"step": "Co(acac)* → Co(CH3C(O)CHC(CH2)O)* + H*", "values": "as above"}, {"step": "Co(CH3C(O)CHC(CH2)O)* → Co* + CH3C(O)CHC(CH2)O*", "values": "as above"}, {"step": "acac* → CH3C(O)CHC(CH2)O* + H*", "values": "as above"}, {"step": "CH3C(O)CHC(CH2)O* → CH3CCHC(CH2)O* + O*", "times": "2", "values": "as above"}, {"step": "CH3CCHC(CH2)O* → CH3CCHCCH2* + O*", "times": "2", "values": "as above"}, {"step": "CH3CCHCCH2* → CH3CCHCCH* + H*", "times": "2", "values": "as above"}, {"step": "CH3CCHCCH* → CH2CCHCCH* + H*", "times": "2", "values": "as above"}, {"step": "CH2CCHCCH* → CH2CCHCCH(g)", "times": "2", "rev-vdW-DF2": [4.0, 4.0, -21.5, -14.2, -9.1], "r²SCAN+rVV10": [4.45, 4.45, -26.3, -18.1, -12.4], "optB88-vdW": [3.79, 3.79, -19.3, -12.4, -7.5], "RPBE": [2.58, 2.58, -6.4, -1.7, 1.5], "log10_prefactor": 21.0}, {"step": "2 H* → H2*", "times": "3", "values": "as above"}, {"step": "H2* → H2(g)", "times": "3", "values": "as above"}, {"step": "Co* → Co(s)", "values": "as above"}, {"step": "2 CoSi(s) → Co2Si(s) + Si*", "reaction_energy_eV": {"rev-vdW-DF2": 0.94, "r²SCAN+rVV10": 0.9, "optB88-vdW": 0.84, "RPBE": 0.96}}, {"step": "Co(s) + Si* → CoSi(s)", "reaction_energy_eV": {"rev-vdW-DF2": -1.09, "r²SCAN+rVV10": -0.94, "optB88-vdW": -1.0, "RPBE": -1.05}}]}, "by_thermodynamics": {"about": "Each reactant's most favourable overall reaction by itself or with the film, whatever its rate, among the calculated solids and this network's gases, by rev-vdW-DF2's free energy at 300 °C.", "Co(acac)2": {"reaction": "5 CoSi(s) + Co(acac)2(g) → 3 Co2Si(s) + 2 SiO2(s) + 13/2 C(s) + 7/2 CH4(g)", "electronic energy, and free energy at 200, 300 and 400 °C with each gas at 1 bar, in eV": {"rev-vdW-DF2": [-10.74, -11.93, -12.14, -12.33], "r²SCAN+rVV10": [-11.28, -12.47, -12.67, -12.86], "optB88-vdW": [-11.49, -12.68, -12.88, -13.07], "RPBE": [-9.0, -10.19, -10.39, -10.59]}, "agreement": "The functionals agree on the sign at 300 °C, where they differ by up to 2.49 eV, or 21% of its mean size."}, "SiH3CH3": {"reaction": "SiH3CH3(g) → SiC(s) + 3 H2(g)", "electronic energy, and free energy at 200, 300 and 400 °C with each gas at 1 bar, in eV": {"rev-vdW-DF2": [-0.01, -1.2, -1.38, -1.57], "r²SCAN+rVV10": [0.08, -1.11, -1.29, -1.48], "optB88-vdW": [0.03, -1.17, -1.35, -1.53], "RPBE": [0.6, -0.59, -0.96]}}}, "decomposition_in_the_gas": {"method": "Single points in Gaussian bases in our DFT code, on PBE0-D3(BJ) structures, for the single steps that a search with the learned potential OrbMol-v2 found likeliest. Saddles have transition-state theory's rates, and bonds that break without one a ceiling, from rejoining at every collision. The rates are for 10 Pa of the vapour in 100 Pa of N2, and are forward ones alone, so less is lost where the products rejoin. Surfaces, chains and routes of several steps aren't counted, and can be far faster. Against 5 measured rates of silanes' and aluminium alkyls' eliminations at high pressure, the rates were off by a mean factor of 18.1 in ωB97M-V, 19.8 in PBE0-D3(BJ) and 86.0 in r²SCAN-D4. As free-energy barriers, in ωB97M-V, 8 differences between them of over 0.2 eV (0.68 on average) were 29% off, and 100% had the right sign. So ωB97M-V missed our pass mark (tenfold, with differences under 50% off and 85% right in sign). No transition metal's rate was checked, nor the slowing at low pressure. These rates aren't in the simulation.", "Co(acac)2": {"fastest_at_400_°C": "Co(acac)2 → Co(acac)(CH3) + CH3C(O)CHCO", "log10 of a ceiling on the calculated channels' forward rate per second at 200, 300 and 400 °C": {"ωB97M-V": [-13.3, -8.4, -4.9], "PBE0-D3(BJ)": [-13.6, -8.6, -5.1], "r²SCAN-D4": [-11.6, -6.2, -3.0], "ωB97M(2)": [-12.9, -8.0, -4.6]}}, "SiH3CH3": {"fastest_at_400_°C": "SiH3CH3 → SiHCH3 + H2", "doubts": ["This molecule is one of the check's. At 915 °C and high pressure, ωB97M-V's rate for single molecules is 1.8 times too slow."], "log10 of the calculated channels' forward rate per second at 200, 300 and 400 °C": {"ωB97M-V": [-14.1, -9.2, -5.7], "PBE0-D3(BJ)": [-12.9, -8.2, -4.9], "r²SCAN-D4": [-12.6, -7.9, -4.7], "ωB97M(2)": [-15.1, -10.0, -6.4], "CCSD(T)": [-14.6, -9.5, -6.0]}}}}, "simulated_growth": {"about": "Simulated every 25 °C. Growth is the metal's atoms a nm² in the last cycle, and counts from 0.15. It's unlimited, as in chemical vapour deposition, if it's over 30 or if a dose of the precursor by itself still deposits over a quarter as much after 200 to 1,900 s of it, on the shared steps, which lack any traps or routes that this cycle's add. That deposit may then still be changing, by tenfold or more. What one reactant deposits otherwise is named at about that share, and etching is a net loss of the metal. Such rates assume an endless supply of gas. Self-limited growth needn't be saturated, since the cycle may clear the residues that stop a reactant by itself. A window is where growth is self-limited, the metal's share of the deposit is within 9 at.% of the film's, the precursor doesn't go on depositing with its residues, and no foreign solid is named. One is named only if it's favoured at the end of every dose (in unlimited growth, of the precursor's), among the elements and the incomplete set of compounds, nearly all binary, that were calculated. The face also has to hold over one atom a nm² of each of its foreign elements, even if only in whole ligands, so a solid may be favoured within a window too. Of several, the one that gains most for each of its atoms is named, though another may be more stable. Wherever growth passed those tests as self-limited, up to five cycles were also run with the precursor's dose 100 times as long, and likewise with that of any co-reactant with Al or Zn. The precursor's part of a deposit is its metal, and that co-reactant's is all the rest. Unless that part was then under 4.5 atoms a nm², or under 7.5 times the usual growth, whole runs followed with the dose 10 and 100 times as long, and one that swings gives its mean. A rise from one length to the next is steep if each usual dose's length adds over 0.15 atoms a nm², and over a quarter of the usual growth. Growth doesn't count as self-limited where that part passes 45 atoms a nm² (80 for the precursor on a metal, with a co-reactant of Si or B, or with one of Al or Zn where the precursor alone deposits under 0.15) with or after a steep rise, even if it then levels off. Where the hundredfold dose gave under 45, but over 13.5 and over 22.5 times the usual growth, a dose 1,000 times as long was run too, which counts only if its own rise is steep. All those runs start from the clean face, which a longer dose can poison sooner, so a rise can be missed. The amounts are given up to 400 °C, and not for the further runs. All four functionals put every checked deposition from a halide, a carbonyl or RuO4 too far uphill, by about half of its enthalpy's mean size, so a lack of growth, or etching, may be false even where they agree.", "doubt": "Any metal from the precursor by itself grows at this compound face's rates, though it would soon cover the face, so such growth may be false. The precursor's carbon has no sink in the model's main runs, so any that stays shuts the face, and limits the growth by assumption. A lack of deposition by the precursor alone, or a window's upper end, is therefore no sign that it's stable. In the other limit, if its carbon can also become graphite with no barrier, which may be too easy, the precursor alone still stops up to 650 °C in rev-vdW-DF2. Other residues, or fragments that don't reach bare C, can still shut the face, so that is no sign of stability either. Each functional takes free Co(acac)2 at its own lowest spin, with 1 unpaired electron in rev-vdW-DF2, but 3 in r²SCAN+rVV10. On the face they all began from rev-vdW-DF2's spin, so one that favours another may bind it too weakly, by up to several tenths of an eV. ", "rev-vdW-DF2": {"outcomes": {"50 to 300 °C": "no growth of CoSi, with solid SiO2 favoured", "325 to 375 °C": "no growth of CoSi, with solid C favoured", "400 to 475 °C": "self-limited growth, off the film's composition, with solid C favoured", "500 to 525 °C": "unlimited growth, off the film's composition, with solid C favoured", "550 to 650 °C": "unlimited growth, off the film's composition, with solid C favoured; the precursor by itself deposits more if its residues can form Co3C (which is unstable to its elements at 300 °C, and so stands for an impure film)"}, "°C": [100, 150, 200, 250, 300, 350, 400], "Co in a cycle": [0.0057, 0, 0, 0, 0.0067, 0.033, 0.15], "Si in a cycle": [0.011, 0, 0, 0, 0.013, 0.065, 0.31], "Co from the precursor alone, with no sink for its carbon": [0, 0, 0, 0, 0, 0.0091, 0], "Co from the precursor alone, if its residues can form solids, and its carbon graphite, with no barrier": [0, 0, 0, 0, 0, 0.023, 0], "C left in broken ligands by its first dose": [13, 13, 15, 15, 14, 10, 7.8], "at_375_°C_where_the_cycles_give_no_growth": {"left_on_each_nm2": {"Si*": 15, "C2*": 6.3, "CH2CCC*": 0.062}, "most_limiting_step": "C2H2* → C2H2(g), in the dose and purge of SiH3CH3. Its barrier on the bare face is 2.07 eV. Made ten times faster both ways, it raises the growth a few cycles later from 0.075 to 0.43, the most of 26 tried that pile up no residue. Over the last 20 of 200 more cycles the mean growth is 0.43 with that haste, and 0.075 without."}}, "r²SCAN+rVV10": {"outcomes": {"50 to 300 °C": "no growth of CoSi, with solid SiO2 favoured", "325 to 650 °C": "no growth of CoSi, with solid SiC favoured"}, "°C": [100, 150, 200, 250, 300, 350, 400], "Co in a cycle": [0, 0, 0, 0, 0, 0, 0], "Si in a cycle": [0, 0.0082, 0, 0, 0, 0, 0], "Co from the precursor alone, with no sink for its carbon": [0, 0, 0, 0, 0, 0, 0], "Co from the precursor alone, if its residues can form solids, and its carbon graphite, with no barrier": [0, 0, 0, 0, 0, 0, 0.012], "C left in broken ligands by its first dose": [11], "at_400_°C_where_the_cycles_give_no_growth": {"left_on_each_nm2": {"Si*": 15, "C2*": 6.7}, "most_limiting_step": "None was found within a few cycles, but making C2H2* → C2H2(g) ten times faster both ways helps later. Over the last 20 of 200 more cycles the mean growth is 0.00034 with that haste, and 0.00011 without. No other step was followed so long."}}, "optB88-vdW": {"outcomes": {"50 to 325 °C": "no growth of CoSi, with solid SiO2 favoured", "350 to 400 °C": "self-limited growth, off the film's composition, with solid C favoured", "425 to 600 °C": "no growth of CoSi, with solid SiO2 favoured", "625 °C": "self-limited growth, off the film's composition, with solid SiO2 favoured", "650 °C": "self-limited growth, off the film's composition"}, "°C": [100, 150, 200, 250, 300, 350, 400], "Co in a cycle": [0, 0, 0, 0, 0.021, 0.36, 1.7], "Si in a cycle": [0, 0, 0, 0, 0.042, 0.72, 3.3], "Co from the precursor alone, with no sink for its carbon": [0.013, 0, 0, 0, 0, 0, 0], "Co from the precursor alone, if its residues can form solids, and its carbon graphite, with no barrier": [0.013, 0, 0, 0, 0.0054, 0, 0], "still_changing_in_the_last_cycle": "100, 425 and 525 to 600 °C", "earlier_cycles_that_did_grow_where_the_last_doesn't,_if_ten_or_more": {"325 °C": 63}, "C left in broken ligands by its first dose": [13, 14, 16, 17, 15, 7.1, 4.3], "at_325_°C_where_the_cycles_give_no_growth": {"left_on_each_nm2": {"Si*": 13, "CH2CCHCCH*": 1.8, "C2*": 1.5, "O*": 1.3}, "most_limiting_step": "C2H2* → C2H2(g), in the dose and purge of Co(acac)2. Its barrier on the bare face is 1.93 eV. Made ten times faster both ways, it raises the growth a few cycles later from 0.14 to 0.28, the most of 25 tried that pile up no residue. Over the last 20 of 200 more cycles the mean growth is 0.26 with that haste, and 0.14 without."}}, "RPBE": {"outcomes": {"50 to 650 °C": "no growth of CoSi"}, "°C": [100, 150, 200, 250, 300, 350, 400], "Co in a cycle": [0, 0, 0, 0, 0, 0, 0], "Si in a cycle": [0, 0, 0, 0, 0, 0, 0], "Co from the precursor alone, with no sink for its carbon": [0, 0, 0, 0, 0, 0, 0], "Co from the precursor alone, if its residues can form solids, and its carbon graphite, with no barrier": [0, 0, 0, 0, 0, 0, 0], "C left in broken ligands by its first dose": [0, 0, 0, 0, 0, 0, 0], "at_400_°C_where_the_cycles_give_no_growth": {"left_on_each_nm2": {"Si*": 14, "C2*": 0.091}, "most_limiting_step": "None was confirmed. Making Co(acac)2* → Co(acac)* + acac* ten times faster both ways raises the growth a few cycles later from 0.00096 to 0.0083, the most of 33 tried that pile up no residue, but that gain fades. Over the last 20 of 200 more cycles the mean growth is 0.00096 with that haste, and 0.00091 without. No other step was followed so long."}}, "rev-vdW-DF2, if every adsorbate crowds every other": {"50 to 75 °C": "no growth of CoSi, with solid SiO2 favoured", "100 °C": "no growth of CoSi, with solid C favoured", "125 to 650 °C": "no growth of CoSi"}}, "one_simulated_cycle": {"about": "Cycle 29 of rev-vdW-DF2's simulation at 400 °C, on each nm². Only the largest amounts are given.", "doses": [{"dose": "Co(acac)2", "gases_given_off_less_taken_up": {"H2(g)": 0.61, "C2H2(g)": 0.4, "CO(g)": 0.31, "Co(acac)2(g)": -0.15, "CH2CCHCCH(g)": 0.0058}, "left_after_its_purge": {"Si*": 15, "C2*": 6.3, "O*": 0.31}, "change_in_solids": {"CoSi2(s)": 0.15}}, {"dose": "SiH3CH3", "gases_given_off_less_taken_up": {"H2(g)": 0.78, "SiH3CH3(g)": -0.31, "CO(g)": 0.3, "C2H2(g)": 0.21}, "left_after_its_purge": {"Si*": 15, "C2*": 6.2}, "change_in_solids": {}}]}, "simulated_window_up_to_400_°C": {"rev-vdW-DF2": "none", "r²SCAN+rVV10": "none", "optB88-vdW": "none", "RPBE": "none", "agreement": "No functional has one.", "rev-vdW-DF2, if every adsorbate crowds every other": "none", "self-limited growth, without the window's other conditions": {"rev-vdW-DF2": "400 °C", "r²SCAN+rVV10": "none", "optB88-vdW": "350 to 400 °C", "RPBE": "none"}}}